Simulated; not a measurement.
{"material": "Ir(111) on ZnO(11−20) (wurtzite structure)", "family": "metal films on oxides and halides", "design": {"metal": "Ir(111)", "substrate": "ZnO(11-20)"}, "interface": "Ir(111) on ZnO(11−20) (wurtzite structure)", "metal_structure": "fcc", "model": "A clean film on a clean face, at 0 K. It is strained to a common cell with at least six of its atoms to a layer, and never to a smaller one or a multiple of that, even where the two lattices match, so it usually meets the face at many different sites. The work of adhesion is the work to part them, or twice the metal's surface energy if that is less. The contact angle follows from it by the Young–Dupré equation.", "method": "r²SCAN+rVV10 with PAW at 450 eV, in the DFT code. The learned potential PET-MAD searched for the face's reconstruction and the film's placing, and DFT relaxed the lowest that it found, with the ceramic's lower half held and the film's outer layers rigid. There is no dipole correction. Each material's crystal and surface energy, and an insulator's band edges, were calculated once beforehand, and aren't among this design's timed runs.", "check_against_measurements": {"summary": "The work of adhesion was compared with published wetting, mostly read at second hand (Harding 1970, Ogino 1973, Li 1992, Gladkikh 2015, and others). Nearly all is of liquid drops, whose works were divided by 0.78, the median ratio of the liquids' measured tensions to the calculated surface energies. On 46 pairs, changes were 0.73 J/m² off, against 0.84 for predicting none, but changes of substrate alone were no better than predicting none, and Fe, Co and Ni on silica came out about 1 J/m² too low. So the least change is supported only for a change of metal. A single contact angle, fitted to all pairs, does better, at 0.60. Pairs that reacted in the laboratory were left out, though some are allowed here, such as Ti on MgO. The angle was not scored, and the height and the barrier are unchecked. Three pairs that were found later, on Y₂O₃ and BaTiO₃, were missed by 0.4 to 0.6 J/m², and leave those figures nearly as they are. Only 16 of the listed crystals were compared, so the rest are unchecked, as are films of Sb, Bi and compounds.", "properties": {"work of adhesion": {"bar": "missed, with an error in a change of 0.73 J/m² where at most 0.45 was allowed, and 73% of signs right where 80% were needed", "least_change_taken_as_resolved": "0.8 J/m²"}}, "failed": {"a work of adhesion's change between two substrates": "an error in a change of 0.68 J/m², against a bar of 0.45 and 0.60 for predicting no change"}}, "warnings": ["A barrier below about 1 eV may be no barrier at all, since r²SCAN's Fermi level stops near its own conduction edge, which lies up to 0.8 eV below HSE06's."], "work_of_adhesion_J_per_m2": 1.61, "work_to_part_J_per_m2": 1.61, "work_to_part_before_sides_relax_J_per_m2": 2.27, "work_to_part_by_PET_MAD_J_per_m2": 1.13, "given_back_as_sides_relax_J_per_m2": {"film": 0.15, "ceramic": 0.51}, "contact_angle_degrees": 117, "metal_surface_energy_J_per_m2": 2.91, "ceramic_surface_energy_mean_of_both_faces_J_per_m2": 1.36, "first_layer_above_highest_ceramic_atom_angstrom": 2.13, "first_layer_to_nearest_ceramic_atom": {"Ir–Zn": {"least_angstrom": 2.46, "mean_angstrom": 2.73, "film_atoms": 14, "film_atoms_near_the_least": 10, "near_means_within_angstrom": 0.35}, "Ir–O": {"least_angstrom": 2.17, "mean_angstrom": 2.74, "film_atoms": 14, "film_atoms_near_the_least": 6, "near_means_within_angstrom": 0.35}}, "in_the_top_angstrom_of_a_cell_of_the_bare_face": "2 O and 2 Zn", "area_angstrom2": 87.1, "film_principal_strains": [0.0397, -0.0604], "angle_as_laid_between_film_shortest_in_plane_bond_and_face_shortest_repeat_degrees": 0.0, "k_mesh": [5, 2, 1], "electron_barrier_with_HSE06_edges_eV": 0.35, "ceramic_HSE06_gap_on_its_mesh_eV": 2.56, "barrier_range_over_the_middle_atoms_eV": 0.22, "barrier_definition": "The bulk's HSE06 conduction edge, lined up on the electrostatic potential at the slab's middle atoms, less the slab's r²SCAN+rVV10 Fermi level. The range is the span of those atoms' line-ups. That span is between single sites of a thin, relaxed slab, and isn't the mean's error. In 173 test designs the innermost atoms alone moved the mean by at most about 0.25 eV.", "bulk_HSE06_and_r2SCAN_edges_seconds_on_16_CPUs": 14, "structure_relaxed_by_PET_MAD": {"cell_angstrom": [[0.0, 5.195, 0.0], [-16.758, 0.0, 0.0], [0.0, 0.0, 27.951]], "elements": ["Zn", "Zn", "Zn", "Zn", "Zn", "Zn", "O", "O", "O", "O", "O", "O", "Zn", "Zn", "Zn", "Zn", "Zn", "Zn", "O", "O", "O", "O", "O", "O", "Zn", "Zn", "Zn", "Zn", "Zn", "Zn", "O", "O", "O", "O", "O", "O", "Zn", "Zn", "Zn", "O", "O", "O", "Zn", "Zn", "Zn", "O", "O", "O", "Zn", "Zn", "Zn", "O", "O", "O", "Zn", "Zn", "Zn", "O", "O", "O", "Zn", "Zn", "Zn", "Zn", "Zn", "Zn", "O", "O", "O", "O", "O", "O", "Ir", "Ir", "Ir", "Ir", "Ir", "Ir", "Ir", "Ir", "Ir", "Ir", "Ir", "Ir", "Ir", "Ir", "Ir", "Ir", "Ir", "Ir", "Ir", "Ir", "Ir", "Ir", "Ir", "Ir", "Ir", "Ir", "Ir", "Ir", "Ir", "Ir", "Ir", "Ir", "Ir", "Ir", "Ir", "Ir", "Ir", "Ir", "Ir", "Ir", "Ir", "Ir", "Ir", "Ir", "Ir", "Ir", "Ir", "Ir", "Ir", "Ir", "Ir", "Ir", "Ir", "Ir", "Ir", "Ir"], "positions_angstrom": [[-3.511, 5.082, 5.737], [-9.097, 5.082, 5.737], [-14.683, 5.082, 5.737], [-2.074, 2.484, 5.732], [-7.66, 2.484, 5.732], [-13.246, 2.484, 5.732], [-3.763, 3.254, 5.5], [-9.349, 3.254, 5.5], [-14.935, 3.254, 5.5], [-1.825, 0.658, 5.5], [-7.411, 0.658, 5.5], [-12.997, 0.658, 5.5], [-0.907, 0.022, 7.08], [-6.493, 0.022, 7.08], [-12.079, 0.022, 7.08], [-4.68, 2.621, 7.082], [-10.267, 2.621, 7.082], [-15.853, 2.621, 7.082], [-0.948, 3.245, 7.118], [-6.534, 3.245, 7.118], [-12.12, 3.245, 7.118], [-4.639, 0.648, 7.119], [-10.225, 0.648, 7.119], [-15.811, 0.648, 7.119], [-3.724, 5.194, 8.748], [-9.31, 5.194, 8.748], [-14.896, 5.194, 8.748], [-1.862, 2.596, 8.748], [-7.448, 2.596, 8.748], [-13.034, 2.596, 8.748], [-3.724, 3.222, 8.748], [-9.31, 3.222, 8.748], [-14.896, 3.222, 8.748], [-1.862, 0.624, 8.748], [-7.448, 0.624, 8.748], [-13.034, 0.624, 8.748], [-0.93, 5.19, 10.355], [-6.49, 5.16, 10.305], [-12.137, 5.183, 10.347], [-0.937, 3.208, 10.407], [-6.481, 3.19, 10.367], [-12.114, 3.213, 10.381], [-4.608, 2.578, 10.362], [-10.261, 2.589, 10.323], [-15.817, 2.595, 10.374], [-4.644, 0.607, 10.378], [-10.273, 0.62, 10.356], [-15.819, 0.611, 10.402], [-3.757, -0.013, 12.014], [-9.315, 0.018, 11.95], [-14.976, -0.004, 12.087], [-3.686, 3.209, 12.016], [-9.286, 3.253, 11.903], [-14.839, 3.225, 11.99], [-1.786, 2.597, 12.086], [-7.467, 2.533, 11.918], [-12.999, 2.578, 12.005], [-1.924, 0.635, 11.958], [-7.453, 0.577, 11.908], [-13.08, 0.606, 11.982], [-1.161, 5.194, 13.593], [-6.65, 5.082, 13.506], [-12.049, 5.23, 13.486], [-4.706, 2.625, 13.538], [-10.087, 2.729, 13.564], [-15.542, 2.597, 13.67], [-0.694, 3.261, 13.601], [-6.671, 3.081, 13.62], [-12.006, 3.23, 13.578], [-4.833, 0.648, 13.514], [-10.186, 0.745, 13.541], [-16.053, 0.684, 13.586], [-14.428, 4.221, 15.816], [-14.323, 6.813, 15.891], [-16.677, 5.738, 15.802], [-19.218, 4.67, 15.853], [-16.999, 8.366, 15.732], [-19.315, 7.256, 15.866], [-21.592, 6.005, 15.649], [-24.053, 5.04, 15.928], [-21.519, 8.649, 15.939], [-23.97, 7.621, 15.648], [-26.41, 6.361, 15.652], [-12.088, 5.434, 15.96], [-26.287, 8.986, 15.882], [-12.056, 8.037, 15.678], [-12.878, 4.111, 18.073], [-12.852, 6.737, 18.094], [-15.234, 5.589, 18.08], [-17.628, 4.487, 18.014], [-15.296, 8.193, 18.009], [-17.657, 7.069, 18.01], [-20.077, 5.969, 18.047], [-22.446, 4.853, 18.044], [-20.032, 8.564, 18.106], [-22.462, 7.434, 18.047], [-24.889, 6.402, 17.956], [-27.218, 5.2, 18.053], [-24.832, 8.961, 18.107], [-27.23, 7.8, 18.008], [-11.3, 3.95, 20.237], [-11.3, 6.548, 20.237], [-13.694, 5.435, 20.237], [-16.088, 4.321, 20.237], [-13.694, 8.032, 20.237], [-16.088, 6.919, 20.237], [-18.482, 5.806, 20.237], [-20.876, 4.692, 20.237], [-18.482, 8.404, 20.237], [-20.876, 7.29, 20.237], [-23.27, 6.177, 20.237], [-25.664, 5.064, 20.237], [-23.27, 8.775, 20.237], [-25.664, 7.661, 20.237], [-14.492, 4.198, 22.45], [-14.492, 6.795, 22.45], [-16.886, 5.682, 22.45], [-19.28, 4.569, 22.45], [-16.886, 8.28, 22.45], [-19.28, 7.166, 22.45], [-21.674, 6.053, 22.45], [-24.068, 4.94, 22.45], [-21.674, 8.651, 22.45], [-24.068, 7.538, 22.45], [-26.462, 6.424, 22.45], [-12.098, 5.311, 22.45], [-26.462, 9.022, 22.45], [-12.098, 7.909, 22.45]]}, "structure_relaxed_by_DFT": {"cell_angstrom": [[0.0, 5.195, 0.0], [-16.758, 0.0, 0.0], [0.0, 0.0, 27.951]], "elements": ["Zn", "Zn", "Zn", "Zn", "Zn", "Zn", "O", "O", "O", "O", "O", "O", "Zn", "Zn", "Zn", "Zn", "Zn", "Zn", "O", "O", "O", "O", "O", "O", "Zn", "Zn", "Zn", "Zn", "Zn", "Zn", "O", "O", "O", "O", "O", "O", "Zn", "Zn", "Zn", "O", "O", "O", "Zn", "Zn", "Zn", "O", "O", "O", "Zn", "Zn", "Zn", "O", "O", "O", "Zn", "Zn", "Zn", "O", "O", "O", "Zn", "Zn", "Zn", "Zn", "Zn", "Zn", "O", "O", "O", "O", "O", "O", "Ir", "Ir", "Ir", "Ir", "Ir", "Ir", "Ir", "Ir", "Ir", "Ir", "Ir", "Ir", "Ir", "Ir", "Ir", "Ir", "Ir", "Ir", "Ir", "Ir", "Ir", "Ir", "Ir", "Ir", "Ir", "Ir", "Ir", "Ir", "Ir", "Ir", "Ir", "Ir", "Ir", "Ir", "Ir", "Ir", "Ir", "Ir", "Ir", "Ir", "Ir", "Ir", "Ir", "Ir", "Ir", "Ir", "Ir", "Ir", "Ir", "Ir", "Ir", "Ir", "Ir", "Ir", "Ir", "Ir"], "positions_angstrom": [[-3.511, 5.082, 5.737], [-9.097, 5.082, 5.737], [-14.683, 5.082, 5.737], [-2.074, 2.484, 5.732], [-7.66, 2.484, 5.732], [-13.246, 2.484, 5.732], [-3.763, 3.254, 5.5], [-9.349, 3.254, 5.5], [-14.935, 3.254, 5.5], [-1.825, 0.658, 5.5], [-7.411, 0.658, 5.5], [-12.997, 0.658, 5.5], [-0.907, 0.022, 7.08], [-6.493, 0.022, 7.08], [-12.079, 0.022, 7.08], [-4.68, 2.621, 7.082], [-10.267, 2.621, 7.082], [-15.853, 2.621, 7.082], [-0.948, 3.245, 7.118], [-6.534, 3.245, 7.118], [-12.12, 3.245, 7.118], [-4.639, 0.648, 7.119], [-10.225, 0.648, 7.119], [-15.811, 0.648, 7.119], [-3.724, 5.194, 8.748], [-9.31, 5.194, 8.748], [-14.896, 5.194, 8.748], [-1.862, 2.596, 8.748], [-7.448, 2.596, 8.748], [-13.034, 2.596, 8.748], [-3.724, 3.222, 8.748], [-9.31, 3.222, 8.748], [-14.896, 3.222, 8.748], [-1.862, 0.624, 8.748], [-7.448, 0.624, 8.748], [-13.034, 0.624, 8.748], [-0.927, 5.184, 10.353], [-6.48, 5.143, 10.292], [-12.142, 5.177, 10.348], [-0.937, 3.208, 10.392], [-6.47, 3.18, 10.349], [-12.111, 3.212, 10.364], [-4.601, 2.565, 10.36], [-10.268, 2.579, 10.317], [-15.824, 2.588, 10.368], [-4.643, 0.6, 10.369], [-10.279, 0.615, 10.345], [-15.82, 0.609, 10.392], [-3.763, -0.026, 12.015], [-9.306, 0.01, 11.937], [-14.979, -0.01, 12.091], [-3.68, 3.203, 11.994], [-9.269, 3.251, 11.862], [-14.826, 3.23, 11.948], [-1.784, 2.591, 12.081], [-7.463, 2.508, 11.897], [-12.994, 2.572, 11.997], [-1.938, 0.638, 11.924], [-7.45, 0.559, 11.874], [-13.091, 0.608, 11.964], [-1.185, 5.19, 13.562], [-6.65, 5.046, 13.468], [-12.027, 5.223, 13.445], [-4.704, 2.593, 13.504], [-10.076, 2.734, 13.522], [-15.523, 2.607, 13.632], [-0.653, 3.277, 13.534], [-6.662, 3.048, 13.577], [-11.983, 3.232, 13.526], [-4.843, 0.635, 13.499], [-10.166, 0.768, 13.505], [-16.091, 0.706, 13.546], [-14.419, 4.248, 15.745], [-14.318, 6.838, 15.816], [-16.666, 5.764, 15.738], [-19.212, 4.688, 15.795], [-16.99, 8.391, 15.688], [-19.306, 7.282, 15.797], [-21.599, 6.032, 15.664], [-24.079, 5.094, 15.857], [-21.511, 8.678, 15.865], [-23.977, 7.677, 15.663], [-26.404, 6.394, 15.646], [-12.094, 5.473, 15.893], [-26.302, 9.019, 15.8], [-12.061, 8.078, 15.67], [-12.869, 4.132, 18.001], [-12.853, 6.758, 18.028], [-15.243, 5.614, 17.991], [-17.624, 4.503, 17.948], [-15.285, 8.213, 17.923], [-17.658, 7.087, 17.931], [-20.072, 5.988, 17.979], [-22.442, 4.855, 17.967], [-20.024, 8.58, 18.027], [-22.442, 7.443, 17.961], [-24.874, 6.411, 17.925], [-27.223, 5.218, 17.974], [-24.828, 8.973, 18.01], [-27.215, 7.817, 17.929], [-11.304, 3.969, 20.171], [-11.304, 6.567, 20.171], [-13.698, 5.453, 20.171], [-16.092, 4.34, 20.171], [-13.698, 8.051, 20.171], [-16.092, 6.938, 20.171], [-18.486, 5.824, 20.171], [-20.88, 4.711, 20.171], [-18.486, 8.422, 20.171], [-20.88, 7.309, 20.171], [-23.274, 6.196, 20.171], [-25.668, 5.082, 20.171], [-23.274, 8.793, 20.171], [-25.668, 7.68, 20.171], [-14.496, 4.216, 22.385], [-14.496, 6.814, 22.385], [-16.89, 5.701, 22.385], [-19.284, 4.587, 22.385], [-16.89, 8.298, 22.385], [-19.284, 7.185, 22.385], [-21.678, 6.072, 22.385], [-24.072, 4.958, 22.385], [-21.678, 8.67, 22.385], [-24.072, 7.556, 22.385], [-26.466, 6.443, 22.385], [-12.102, 5.33, 22.385], [-26.466, 9.041, 22.385], [-12.102, 7.927, 22.385]]}, "run_times": ["search of a film's placings with PET-MAD (128 atoms): 91 s on 16 vCPUs (AMD EPYC).", "r²SCAN+rVV10 relaxation of a slab, 5 runs (56 to 128 atoms): 46 to 565 s each on 16 vCPUs (AMD EPYC, Intel Xeon).", "r²SCAN+rVV10 levels of a slab (128 atoms): 193 s on 16 vCPUs (Intel Xeon)."]}